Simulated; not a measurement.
{"formula": "GdNbO4", "space_group": "C2/c", "property": "lattice thermal conductivity", "of": {"temperature_K": 600}, "method": {"name": "the phonons' Boltzmann equation with three-phonon, four-phonon and isotope scattering but none by spins, and wave-like tunnelling between branches, on forces from r²SCAN", "program": "The DFT code, phono3py 4.13 and FourPhonon 1.3, with our own scripts for the force constants"}, "notes": ["The crystal is taken as perfectly ordered, and any mixing of its elements on one kind of site, as in a solid solution, would usually lower the conductivity, and greatly if their masses differ widely.", "The conductivity is a mean over directions, for the perfect lattice as it is at 0 K, whether or not that survives to this temperature.", "The force constants were fitted to the forces in 116 randomly displaced supercells, with Born charges found by perturbation theory with PBEsol, on the crystal as relaxed in that.", "The forces are those of its antiferromagnetic order at 0 K. Heat that the spins carry is left out, and so is their scattering of phonons. In our test at 300 K, MnF₂, MnO and MnTe, and NiO and Fe₂O₃ with a U, came out at 0.7 to 1.4 times their measured conductivities, but Cr₂O₃ at 3.4 times.", "The strongest bonds set the cubic forces' share, which says little of a loosely held atom.", "The carriers' medians are weighted by the heat that each mode carries, and that of the free path needn't be the product of the other two. These medians follow whichever modes still carry the heat, so more scattering can raise them.", "Branches are counted from the lowest at each wavevector.", "The phonons' mesh has 770 wavevectors, and a listed mode's share of the heat is that of all its equivalent wavevectors together. The modes nearest Γ also stand for the longer waves that the mesh misses, so their shares, and those of the lowest frequencies, depend on the mesh. The four-phonon rates are sampled at random, so the lifetime and share of a mode that is scattered mostly that way can be far off.", "Tunnelling between branches is in the conductivity, and is left out of the shares of the heat and of the medians. Tunnelling isn't calculated again for any figure in grains, with one isotope or without four-phonon scattering.", "The grains' walls are taken to scatter every phonon.", "The heat capacity and the diffusivity too are the vibrations' alone.", "Wavevectors q are in the reciprocal axes of the conventional cell.", "The remaining notes are on the crystal's structure and ground state.", "In a wide-gap oxide of Ti, V, Nb, Ta, Mo or W, the gap in r²SCAN is typically 0 to 15% below the measured edge of absorption, by our tests.", "r²SCAN can choose the wrong magnetic order, or give one to a crystal that really has none."], "caution": "Some of these results are doubtful; see the notes after them.", "values": {"conductivity_W_per_m_K": 2.5, "conductivity_by_axis_W_per_m_K": {"a": 2.7, "b": 2.2, "c": 2.7}, "principal_conductivities_W_per_m_K": [2.2, 2.7, 2.8], "isotopically_pure_conductivity_W_per_m_K": 2.5, "conductivity_in_100_nm_grains_W_per_m_K": 2.2, "lattice_thermal_diffusivity_mm2_per_s": 0.84, "isochoric_heat_capacity_MJ_per_m3_K": 3.02, "heat_carriers": {"median_free_path_nm": 7.1, "median_speed_km_per_s": 2.8, "median_lifetime_ps": 2.2, "percent_of_heat_capacity_that_carries_half_the_heat": 1.1}, "frequency_below_which_heat_is_carried_cm-1": {"50%": 72, "90%": 385}, "percent_of_heat_by_frequency_cm-1": {"0 to 100": 64, "100 to 200": 16, "200 to 300": 5, "300 to 400": 6, "400 to 500": 3, "500 to 600": 0, "600 to 700": 3, "over 700": 3}, "percent_of_heat_by_branch": {"1": 14, "2": 28, "3": 25, "4": 2, "5": 2, "6": 3, "7 to 36": 26}, "modes_that_carry_the_most_heat": [{"branch": 3, "at": "q = (1/7, 0, 0)", "equivalent_wavevectors": 2, "frequency_cm-1": 56, "speed_km_per_s": 6.1, "lifetime_ps": 11, "percent_of_heat": 3.0}, {"branch": 3, "at": "q = (0, 1/5, 0)", "equivalent_wavevectors": 2, "frequency_cm-1": 34, "speed_km_per_s": 5.6, "lifetime_ps": 15, "percent_of_heat": 2.7}, {"branch": 3, "at": "q = (0, 0, 1/11)", "equivalent_wavevectors": 2, "frequency_cm-1": 49, "speed_km_per_s": 5.9, "lifetime_ps": 9.5, "percent_of_heat": 2.5}, {"branch": 3, "at": "q = (1/7, 1/5, 0)", "equivalent_wavevectors": 4, "frequency_cm-1": 62, "speed_km_per_s": 5.6, "lifetime_ps": 6.4, "percent_of_heat": 2.3}, {"branch": 2, "at": "q = (1/7, 0, −1/11)", "equivalent_wavevectors": 2, "frequency_cm-1": 26, "speed_km_per_s": 3.6, "lifetime_ps": 24, "percent_of_heat": 2.1}, {"branch": 2, "at": "q = (0, 0, 1/11)", "equivalent_wavevectors": 2, "frequency_cm-1": 24, "speed_km_per_s": 3.6, "lifetime_ps": 20, "percent_of_heat": 2.0}, {"branch": 3, "at": "q = (0, 1/5, 1/11)", "equivalent_wavevectors": 4, "frequency_cm-1": 57, "speed_km_per_s": 5.5, "lifetime_ps": 5.4, "percent_of_heat": 1.9}, {"branch": 2, "at": "q = (1/7, 1/5, −1/11)", "equivalent_wavevectors": 4, "frequency_cm-1": 31, "speed_km_per_s": 3.3, "lifetime_ps": 14, "percent_of_heat": 1.8}], "heat_capacity_weighted_anharmonic_linewidth_percent_of_frequency": 5.2, "cubic_forces_at_classical_thermal_displacements_percent_of_harmonic": 20, "four_phonon_percent_of_heat_carrying_phonons_scattering": 16, "tunnelling_percent_of_conductivity": 23}, "structure": {"cell": {"a": 7.151, "b": 11.12, "c": 5.127, "beta": 131.62}, "sites": [["Gd", "4e", 0, 0.1286, 0.25], ["Nb", "4e", 0, 0.6072, 0.25], ["O", "8f", 0.1571, 0.2909, 0.6611], ["O", "8f", 0.2444, 0.4674, 0.1968]], "relaxed_in": "r²SCAN", "starting_structure": "a calculated one from the Materials Project"}, "ground_state": {"method": "r²SCAN", "program": "dft", "energy_above_hull_meV_per_atom": 0, "magnetic_order": "antiferromagnetic"}, "notes_on_the_results": {"notes": ["The direction of the lowest principal value lies along b.", "The conductivity would be 15% higher without four-phonon scattering, and 1% lower in the relaxation-time approximation.", "Our own correction for the longest sound waves, which phono3py's mesh samples poorly, gives 10% of the conductivity.", "At 600 K its phonons are strongly damped. Heat then also shifts their frequencies, which is left out, and can change the value by a third or more.", "A separate calculation of its harmonic spectrum, by frozen waves, found no imaginary mode at its own wavevectors."], "on_the_method": {"known_error": "In our test of r²SCAN near 300 K on 7 crystals with such strongly damped phonons, it was typically a factor of 1.4 from the measured value, and mostly too low. None of those was a metal or a magnet, or held hydrogen."}}, "run_times": {"this_property": ["Drawing of randomly displaced supercells: 1 s on 4 vCPUs (AMD EPYC).", "r²SCAN single point, 96 runs (spin-polarised): from 23 s (36 atoms, 9 k-points) to 6.9 min (60 atoms, 6 k-points) on 16 vCPUs, summing to 98 min.", "r²SCAN single point, 26 runs (spin-polarised): from 45 s (36 atoms, 4 k-points) to 1.7 min (36 atoms, 2×2×2 k-mesh) on 4 vCPUs (AMD EPYC), summing to 29 min.", "PBEsol single point (12 atoms, 60 k-points, spin-polarised): 20 s on 4 vCPUs (AMD EPYC).", "PBEsol single point (12 atoms, 288 k-points, spin-polarised): 23 s on 16 vCPUs (AMD EPYC).", "PBEsol relaxation (12 atoms, 60 k-points, spin-polarised, 11 steps): 2.6 min on 4 vCPUs (AMD EPYC).", "PBEsol single point with band energies, 3 runs (12 atoms, 288 k-points, spin-polarised): from 22 s (bands at 17 k-points) to 42 s (bands at 111 k-points) on 16 vCPUs (AMD EPYC), summing to 97 s.", "PBEsol DFPT permittivity and Born charges with their ground state (12 atoms, 60 k-points, 72-point k-mesh for the field's response in a reduced basis, spin-polarised): 87 s on 16 vCPUs (AMD EPYC).", "phono3py and FourPhonon, phonon Boltzmann transport with three-phonon scattering and randomly sampled four-phonon processes, after a fit of force constants to given forces (12 atoms, 770 three-phonon q-points): 6.3 min on 16 vCPUs (AMD EPYC).", "Together these used 31 vCPU-hours."]}}